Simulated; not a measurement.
{"formula": "V6O13", "space_group": "C2/m", "property": "magnetic ground state among collinear orders", "method": {"name": "r²SCAN", "program": "dft", "known_error": "On oxides and halides that come out as metals without a U in our tests, it told rightly whether a magnet has a net moment or is an antiferromagnet in 25 of 44, and gave moments to 32 of 38 that have no magnetic order."}, "notes": ["The moments are spins alone, and a site's is that within a sphere whose radius is about 0.4 of its atom's shortest bond.", "A label such as V1 counts that element's sites, in the structure's order.", "The polarisation is averaged over about 0.1 eV.", "Without a U, r²SCAN can turn an insulating oxide or halide with moments into a metal.", "r²SCAN can give a metal moments that are too large, or that the real one lacks, and can choose the wrong order."], "caution": "Some of these results are doubtful; see the notes after them.", "values": {"magnetic_order": "ferromagnetic", "kind_of_order_is_decided_in_this_method": false, "net_moment_μB_per_formula_unit": 4.0, "magnetisation_T": 0.22, "site_moments_μB": {"V1": 0.35, "V2": 0.75, "V3": 0.56, "O1": -0.14, "O2": -0.08, "O3": -0.06, "O4": -0.08, "O6": -0.07}, "spin_polarisation_at_fermi_level_percent": 100, "whole_band_gap_of_the_insulating_spin_eV": 2.58, "list_of_orders": [{"order": "parallel spins", "energy_meV_per_magnetic_atom": 0}, {"order": "spins opposed in none of the V1–V3 pairs at 3.01 Å, all of the V1–V1 pairs at 3.16 Å, none of the V1–V2 pairs at 3.60 Å and none of the V2–V3 pairs at 3.62 Å", "energy_meV_per_magnetic_atom": 1.3}, {"order": "spins opposed in none of the V1–V3 pairs at 3.01 Å, all of the V1–V1 pairs at 3.16 Å, half of the V1–V2 pairs at 3.60 Å and half of the V2–V3 pairs at 3.62 Å", "energy_meV_per_magnetic_atom": 9.9}]}, "structure": {"cell": {"a": 11.865, "b": 3.656, "c": 10.13, "beta": 100.76}, "sites": [["V", "4i", 0.0878, 0, 0.6381], ["V", "4i", 0.1471, 0, -0.0005], ["V", "4i", 0.2103, 0, 0.3628], ["O", "2a", 0, 0, 0], ["O", "4i", 0.0628, 0, 0.4075], ["O", "4i", 0.1135, 0, 0.8038], ["O", "4i", 0.1766, 0, 0.1982], ["O", "4i", 0.2513, 0, 0.5937], ["O", "4i", 0.32, 0, 0.9991], ["O", "4i", 0.3793, 0, 0.3856]], "relaxed_in": "r²SCAN", "starting_structure": "a measured one from the Crystallography Open Database"}, "ground_state": {"method": "r²SCAN", "program": "dft", "energy_above_hull_meV_per_atom": 0}, "notes_on_the_results": {"notes": ["By their coarse meshes of k-points, the list's energies can be several meV off.", "The magnetic order is undecided, since the lowest states are too close to rank with confidence. One of them has opposed spins and no net moment, and the values are for another. The pairs that O bridges at over 140° are V–O–V at 3.49 to 3.66 Å (145 to 180°).", "This is the lowest state found from 36 collinear starts. The list's distances and energies, per magnetic atom, are from rougher runs with fewer k-points, on the structure relaxed from parallel spins. With the full k-points, and relaxed only where that promised a gain, the best other state lies 1.4 meV per magnetic atom higher. The list leaves out further states, from +11.5 up. The atoms that count as magnetic here are 2/3 of the V.", "It is a half-metal, with its gap in the minority spin."]}}